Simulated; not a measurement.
{"formula": "Mg7Si4O14(OH)2", "space_group": "C2", "property": "relaxed structure and ground state", "method": {"name": "PBE+D3", "program": "dft", "in_general": "The crystal is relaxed with density functional theory in a plane-wave PAW code, using PBE+D3, with spin. That is PBE, a GGA functional, with the D3(BJ) correction for dispersion forces. DFT starts from a learned potential's guess (PET-MAD or PET-OMat) where that lies near the starting structure, and from the starting structure too where the guess goes far. A few collinear magnetic orders are tried wherever a moment survives, and the relaxation keeps the starting symmetry unless such an order lowers it. All this is at 0 K, for perfectly ordered crystals, without zero-point energy, spin–orbit coupling or a Hubbard U.", "caveats": ["Real hydrous wadsleyite has its Mg vacancies mostly on one site, at random, with H on the O beside them. This is an ordered model of it."]}, "structure": {"cell": {"a": 10.229, "b": 11.634, "c": 5.682, "beta": 126.51}, "sites": [["Mg", "2a", 0, 0, 0], ["Mg", "2a", 0, 0.2676, 0], ["Mg", "2b", 0, -0.0087, 0.5], ["Mg", "4c", 0.221, 0.6334, 0.9803], ["Mg", "4c", 0.227, 0.3772, -0.0536], ["H", "4c", 0.0695, 0.1687, 0.4148], ["Si", "4c", 0.1372, 0.5043, 0.3815], ["Si", "4c", 0.1343, 0.7604, 0.3896], ["O", "4c", 0.011, 0.3988, 0.2528], ["O", "4c", 0.0037, 0.8681, 0.2516], ["O", "4c", 0.0174, 0.1286, 0.7665], ["O", "4c", 0.0337, 0.632, 0.286], ["O", "4c", 0.2491, 0.5061, 0.2586], ["O", "4c", 0.2516, 0.5085, 0.7445], ["O", "4c", 0.2438, 0.7529, 0.2687], ["O", "4c", 0.2475, 0.759, 0.7515]], "relaxed_in": "PBE+D3", "starting_structure": "a guess, made by putting two H in place of one Mg in eight in wadsleyite from the Crystallography Open Database", "before_relaxation": {"space_group": "C2", "cell": {"a": 10.033, "b": 11.438, "c": 5.7, "beta": 124.62}, "sites": [["Mg", "2a", 0, 0, 0], ["Mg", "2a", 0, 0.245, 0], ["Mg", "2b", 0, 0, 0.5], ["Mg", "4c", 0.2203, 0.6225, 0.9703], ["Mg", "4c", 0.25, 0.3725, 0], ["H", "4c", 0.0591, 0.1629, 0.3849], ["Si", "4c", 0.1331, 0.4923, 0.3831], ["Si", "4c", 0.1331, 0.7527, 0.3831], ["O", "4c", 0.0054, 0.3827, 0.2554], ["O", "4c", 0.0054, 0.8623, 0.2554], ["O", "4c", 0.0331, 0.1225, 0.7831], ["O", "4c", 0.0331, 0.6225, 0.2831], ["O", "4c", 0.2425, 0.4951, 0.2538], ["O", "4c", 0.2425, 0.4951, 0.7312], ["O", "4c", 0.2425, 0.7499, 0.2538], ["O", "4c", 0.2425, 0.7499, 0.7312]]}}, "values": {"volume_Å3_per_atom": 9.37, "density_g_per_cm3": 3.3, "formation_energy_eV_per_atom": -2.676, "band_gap_eV": 4.49, "least_direct_gap_eV": 4.49, "magnetic_order": "none"}, "notes_on_the_results": {"notes": ["Relaxed Mg₇Si₄O₁₄(OH)₂: space group C2, 29 atoms in the primitive cell, 9.37 Å³ per atom, 3.30 g/cm³", "Neighbours: Mg1 and Mg3 have 6 O at 2.03 to 2.13 Å [MgO₆ octahedron, angles 83 to 97°]. Mg2, Mg4 and Mg5 have 6 O at 2.00 to 2.28 Å [MgO₆ octahedron, uneven bonds, angles 79 to 108°]. H has 1 O at 0.99 Å, and faces 1 O at 1.94 Å (O–H···O 169°). Si1 and Si2 have 4 O at 1.61 to 1.71 Å [SiO₄ tetrahedron, angles 102 to 114°]. O1 and O7 have 1 Si at 1.61 to 1.63 Å and 2 Mg at 2.00 to 2.05 Å. O2, O5, O6 and O8 have 1 Si at 1.65 to 1.66 Å and 3 Mg at 2.01 to 2.28 Å. O3 has 1 H at 0.99 Å and 4 Mg at 2.08 to 2.17 Å. O4 has 2 Si at 1.71 Å (121° apart) and 1 Mg at 2.09 Å. The shortest Mg–Mg distance is 2.82 Å, Si–Si 2.98 Å and Mg–Si 3.13 Å.", "DFT ends in this structure both from the starting structure and from a learned potential's guess.", "Formation energy: −2.676 eV per atom, from hcp Mg (space group P6_3/mmc), H₂ molecules, Si (space group Fd-3m) and O₂ molecules.", "Magnetism: no moments survive from a start with parallel spins.", "Band gap (PBE+D3): 4.49 eV, direct, at Γ."]}, "run_times": {"this_calculation": ["The learned potential PET-MAD, first guess at the structure, which DFT may not use (29 atoms): 25 s on 4 vCPUs (AMD EPYC).", "PBE+D3 single point, 2 runs (29 atoms, 36 k-points, spin-polarised): 18 s each on 4 vCPUs (AMD EPYC).", "PBE+D3 single point (29 atoms, 168 k-points): 16 s on 16 vCPUs (AMD EPYC).", "PBE+D3 relaxation (29 atoms, 36 k-points, 5 steps): 6 s on 16 vCPUs (AMD EPYC).", "PBE+D3 relaxation (29 atoms, 24 k-points, 6 steps): 11 s on 4 vCPUs (AMD EPYC).", "PBE+D3 single point with band energies (29 atoms, 36 k-points, bands at 65 k-points): 26 s on 16 vCPUs (Intel Xeon).", "PBE+D3 single point with band energies (29 atoms, 36 k-points, bands at 23 k-points): 26 s on 4 vCPUs (Intel Xeon).", "s-dftd3, D3 dispersion energies at several volumes (29 atoms): 1 s on 4 vCPUs (AMD EPYC).", "Together these used 19 vCPU-minutes."]}}